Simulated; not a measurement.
{"formula": "EuPd3B", "space_group": "Pm-3m", "property": "optical response and colour of a metal", "method": {"name": "r²SCAN", "program": "dft", "known_error": "In our tests on 21 metals, its reflectance near 633 nm missed the measured one by 4 percentage points in the median, but by 19 to 28 in copper, TiN and AuAl₂, and in an earlier test by 38 in VN."}, "notes": ["The spectrum is that of independent particles, without local fields or spin–orbit coupling. The free electrons' damping isn't calculated, but taken as 0.1 eV. The transitions between bands are smeared by 0.1 eV, and their lifetimes, which would smooth peaks and dips, are left out.", "A reflectance is a flat surface's at normal incidence, and the colour is that of its mirror reflection in daylight. They and ε are means over polarisations. The film is free-standing and has that mean ε, and the sunlight is AM1.5G. The sphere is far smaller than the wavelength, and a value for a range is a mean over photon energy. The dip is the lowest clear local minimum from 390 to 750 nm, and its place is only rough.", "The lowest plasmon is taken as the first energy at which ε₁ rises through zero with an ε₂ under 2, or under 5 if that zero is sharp. The strongest peak of energy loss can lie far higher. Over 8 eV ε₁ often grazes zero, so the plasmon can be many eV wide, and another zero could have counted. Its energy hasn't been tested against measurement.", "The remaining notes are on the crystal's structure and ground state.", "A real form can lie above another if it is made at high pressure or temperature. DFT can also misrank two forms, as r²SCAN puts rutile above anatase, and hcp Co above bcc.", "r²SCAN puts Eu's filled 4f levels too high, which narrows the gap of a compound of divalent Eu or closes it, and its volume can be 5% too small. It also binds trivalent Eu too weakly, by about 0.6 eV for each Eu atom beyond its usual error, in our test against measurement.", "r²SCAN can choose the wrong magnetic order in a metal."], "caution": "Some of these results are doubtful; see the notes after them.", "values": {"unscreened_plasma_energy_of_free_electrons_eV": 3.0, "least_unscreened_plasma_energy_over_polarisations_eV": 2.83, "lowest_plasmon_eV": 12.31, "interband_onset_eV": null, "reflectance_percent": {"450 nm": 43, "550 nm": 55, "633 nm": 46, "650 nm": 44}, "permittivity_at_633_nm": {"ε1": 7.5, "ε2": 17}, "dip_in_reflectance": {"wavelength_nm": 720, "reflectance_percent": 38}, "interband_ε2": {"0.5 eV": 80, "0.75 eV": 33, "1 eV": 20, "1.25 eV": 14, "1.5 eV": 11, "2 eV": 18, "3 eV": 7.9, "5 eV": 5.6}, "colour_CIELAB": {"L*": 78, "a*": -10, "b*": 9, "C*": 14}, "sunlight_absorbed_by_an_opaque_piece_percent": 46, "daylight_through_a_10_nm_film_percent": 25, "absorption_of_a_small_sphere_in_water_um2_per_um3": {"400 to 700 nm": 21, "700 to 1350 nm": 9.5}, "mean_interband_ε2_from_800_to_2500_nm": 26}, "structure": {"cell": {"a": 4.337}, "sites": [["Eu", "1a", 0, 0, 0], ["Pd", "3c", 0, 0.5, 0.5], ["B", "1b", 0.5, 0.5, 0.5]], "relaxed_in": "r²SCAN", "starting_structure": "a calculated one from the Materials Project"}, "ground_state": {"method": "r²SCAN", "program": "dft", "energy_above_hull_meV_per_atom": 134, "magnetic_order": "antiferromagnetic"}, "notes_on_the_results": {"notes": ["The DFT code found the electrons' ground state again for the spectrum, with its own PAW datasets, at the structure that an earlier build had relaxed. The spectrum's ε₁ includes, at each photon energy, the part from the empty bands above those that are summed, and from the atoms' cores where their datasets allow that.", "The free electrons' plasma energy is 3.00 eV (3.1 at 45° from b, 3.1 at 45° from c and 2.8 along a). The mean ε₁ first rises through zero at 1.55 eV, but with an ε₂ of 11 that is too damped to count as a plasmon. The lowest zero that is sharp, or has little loss, is the plasmon at 12.31 eV.", "Up to 8 eV, the mean ε₂ of the transitions between bands has local peaks of 20 at 2.2 eV, 6.4 at 5.4 eV and 6.4 at 6.4 eV. It is already over 1 at 0.3 eV, the lowest energy that is looked at, so no onset is given. A clear window, in which it stays under 1 just above the plasmon, is looked for only where the plasmon lies under 5 eV.", "Between 0.5 and 5 eV, a small sphere of it in water absorbs with its most prominent peak at 4.45 eV, where its cross-section for each volume is 60 μm² per μm³ and ε is 0.20 + 5.4i. The sphere's plasmon needs ε₁ near −3.5 and a small ε₂.", "From 4.10 eV to 4.27 eV, ε₁ is negative for one polarisation and positive for another, and that is the widest of several such stretches. But to count as hyperbolic it has to be larger in size than ε₂ in both, and no such range is 0.05 eV wide. Within that stretch it comes nearest at 4.14 eV, where ε is −0.13 + 6.5i at 20° from c and 0.13 + 6.3i along a.", "These are the figures of the magnetic order that is given, and can change much with that order. The plasma energy and colour can be far off if the moments are false. Its magnetic order, with its orbitals, has less symmetry than the structure, and so adds to any difference between polarisations. Domains, or warmth, would average that part out. r²SCAN misplaces the f levels of Eu, so the transitions from or to them are unreliable.", "The remaining notes are on the crystal's structure and ground state.", "Another structure of this formula, one from OQMD in space group P4mm, lies 74 meV per atom below the crystal."]}, "run_times": {"this_property": ["r²SCAN single point with independent-particle optics (10 atoms, 512 k-points, 107 empty bands, k·p interpolation between the k-points, spin-polarised): 59 s on 16 vCPUs (Intel Xeon)."]}}